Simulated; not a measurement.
{"formula": "PrScO3", "space_group": "Pnma", "property": "the gap in a hybrid made for molecules, with unscreened exchange at long range", "method": {"name": "a long-range corrected hybrid, starting from the crystal as relaxed in r²SCAN", "program": "dft", "settings": {"hybrid": "LC-wPBE"}, "run_in": "LC-ωPBE", "as_run": ["The DFT code calculated the crystal as relaxed in r²SCAN, with no atom moved, in LC-ωPBE, which has no exact exchange at short range and 100% at long range, on PBE."], "in_general": "CAM-B3LYP (Yanai et al., 2004) and LC-ωPBE (Vydrov and Scuseria, 2006) lack a crystal's screening. Spin–orbit coupling and zero-point motion are left out. Allowing for those, in our tests CAM-B3LYP's gaps were 1 to 3 eV too wide in semiconductors and main-group oxides, and LC-ωPBE's 4 to 5, reaching 5 and 7 with partly filled d shells. CAM-B3LYP was within about 1 eV in alkali halides and alkaline-earth fluorides. The DFT code gives the levels and the moments. Our own scripts find the band edges, taking levels between the k-mesh's points from a like hybrid of shorter range.", "caveats": ["The 4f electrons of Pr are held in the core, so these bands lack their levels, some of which may really lie inside a gap.", "Our PAW files hold the 4f electrons of Pr in the core, as those of a trivalent ion, so its 4f moments and levels are left out unless a method treats that shell by name."]}, "notes": ["The DFT code calculated the crystal as relaxed in r²SCAN, with no atom moved, in LC-ωPBE, which has no exact exchange at short range and 100% at long range, on PBE.", "The 4f electrons of Pr are held in the core, so these bands lack their levels, some of which may really lie inside a gap."], "values": {"band_gap_by_LC-ωPBE_in_eV": 11.64}, "structure": {"cell": {"a": 5.812, "b": 8.054, "c": 5.618}, "sites": [["Pr", "4c", 0.0536, 0.25, 0.4855], ["Sc", "4a", 0, 0, 0], ["O", "4c", 0.4638, 0.25, 0.603], ["O", "8d", 0.2023, 0.5548, 0.7017]], "relaxed_in": "r²SCAN", "starting_structure": "a measured one from the Crystallography Open Database"}, "notes_on_the_results": {"notes": ["Band gap (LC-ωPBE): 11.64 eV, direct, at Γ. r²SCAN's own gap is 4.88 eV, and direct."]}, "run_times": {"this_calculation": ["LC-ωPBE single point (20 atoms, 24 k-points): 34 s on 16 vCPUs (AMD EPYC).", "The DFT code, double-range-separated hybrid single point with band energies (20 atoms, 24 k-points, bands at 6 k-points): 2.5 min on 16 vCPUs (Intel Xeon).", "Together these used 50 vCPU-minutes."]}}